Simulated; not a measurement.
{"formula": "CoPt8", "space_group": "I4/mmm", "property": "relaxed structure and formation energy", "method": {"name": "r²SCAN", "program": "dft", "known_error": "On magnetic metals in our tests, it missed measured formation enthalpies by 0.08 eV per atom and volumes by 2% on average. Its competing phases and elements may have used one too. Put on one zero, their energies agreed within 0.13 meV per atom in nine of ten, but about one magnetic run in fifty ended in another state."}, "notes": ["A learned potential took the relaxation's first steps, and DFT finished it. No distortion of lower symmetry was looked for, except any that an order of spins or orbitals brings, so the crystal may be unstable against one.", "The values with spin–orbit coupling rest on a further run, with no atom moved and the spins started along c. All the others leave it out.", "The hull is built from a list of measured and predicted phases of these elements, in the same method. Most of those were relaxed by a learned potential and then loosely by DFT, which in a few left the potential's cell as it was.", "In our tests the cohesive energies of 22 transition metals missed by 0.4 eV per atom on average, and a compound carries its elements' errors in proportion.", "The states at the Fermi level are averaged over about 0.1 eV.", "A label such as Pt1 counts that element's sites, in the structure's order.", "The formation energy is relative to ferromagnetic fcc Co (lower in r²SCAN than its usual form) and fcc Pt.", "Our list of phases has no other structure of this formula, so none was compared.", "r²SCAN puts the magnetic metals Cr, Fe and Co too low in energy beside many of their compounds, so one that has been made can seem unstable, most of all where that element is among its competing phases. In our tests, the formation energies of CoSb, Co₂P, Zr₂Co, HfCo₂, FeGe, FeSi and Cr₃Si lay about 0.1 to 0.2 eV per atom above measured ones, but those of Pt's alloys with Cr or Fe (CrPt₃, FePt, FePt₃ and Fe₃Pt) lay about as far below.", "r²SCAN can give a metal moments that are too large, or that the real one lacks, and can choose the wrong order."], "structure": {"cell": {"a": 8.303, "c": 3.902}, "sites": [["Co", "2a", 0, 0, 0], ["Pt", "8h", 0.3375, 0.3375, 0], ["Pt", "8i", 0.3289, 0, 0]], "relaxed_in": "r²SCAN", "before_relaxation": {"source": "a calculated one from the Open Quantum Materials Database", "space_group": "I4/mmm", "cell": {"a": 8.362, "c": 3.935}, "sites": [["Co", "2a", 0, 0, 0], ["Pt", "8h", 0.3375, 0.3375, 0], ["Pt", "8i", 0.3289, 0, 0]]}}, "values": {"formation_energy_eV_per_atom": -0.079, "energy_above_hull_meV_per_atom": 0, "cohesive_energy_eV_per_atom": 5.65, "band_gap_eV": 0.0, "states_at_fermi_level_per_eV_per_atom": 1.05, "unenhanced_sommerfeld_coefficient_mJ_per_K2_per_mol_of_atoms": 2.48, "density_g_per_cm3": 20.0, "volume_Å3_per_atom": 14.94, "magnetic_order": "ferromagnetic", "kind_of_order_is_decided_in_this_method": true, "net_moment_μB_per_formula_unit": 4.32, "formation_energy_with_spin_orbit_eV_per_atom": -0.072, "band_gap_with_spin_orbit_eV": 0.0, "states_at_fermi_level_with_spin_orbit_per_eV_per_atom": 1.07, "dimensions_of_bonding": 3, "is_polar": false, "nearest_neighbours_Å": {"Pt–Pt": 2.7, "Co–Pt": 2.73}, "neighbours": {"Co": "12 Pt at 2.73 Å [cuboctahedron]", "Pt1": "10 Pt at 2.70 to 2.83 Å and 2 Co at 2.73 Å [cuboctahedron]", "Pt2": "1 Co at 2.73 Å and 11 Pt (4 at 2.74, 6 at 2.80 and 1 at 2.84 Å) [cuboctahedron]"}, "shortest_distances_of_other_pairs_Å": {"Co–Co": 3.9}, "lowest_mixture_of_other_formulas": [{"formula": "CoPt7", "space_group": "Fm-3m", "share_of_atoms": 0.889, "formation_energy_eV_per_atom": -0.08, "structure_is_from": "Alexandria"}, {"formula": "Pt", "share_of_atoms": 0.111}], "energy_above_that_mixture_meV_per_atom": -7}, "notes_on_the_results": {"notes": ["The relaxed crystal is itself among the listed phases, one from OQMD."]}, "run_times": {"relaxation_and_ground_state": ["The learned potential PET-OMat, first guess at the structure, which DFT may not use (9 atoms): 10 s on 4 vCPUs (Intel Xeon).", "r²SCAN single point, 6 runs (9 atoms): from 6 s (81 k-points, spin-polarised) to 45 s (1,280 k-points, spin-polarised) on 4 vCPUs, summing to 1.8 min.", "r²SCAN single point, 6 runs (spin-polarised): from 10 s (18 atoms, 160 k-points, light settings) to 1.8 min (36 atoms, 320 k-points) on 16 vCPUs, summing to 3.8 min.", "r²SCAN relaxation, 2 runs (9 atoms, spin-polarised, 4 steps): 29 s (320 k-points) and 2.0 min (648 k-points) on 4 vCPUs.", "r²SCAN relaxation (9 atoms, 1,280 k-points, spin-polarised, 4 steps): 29 s on 16 vCPUs (Intel Xeon).", "r²SCAN single point with band energies (9 atoms, 1,280 k-points, bands at 159 k-points, spin-polarised): 41 s on 16 vCPUs (Intel Xeon).", "r²SCAN single point with density of states (9 atoms, 192 k-points, 1,536-point k-mesh for the density of states, spin-polarised): 21 s on 4 vCPUs (AMD EPYC).", "r²SCAN+SOC single point with density of states (9 atoms, 192 k-points, 1,536-point k-mesh for the density of states): 85 s on 16 vCPUs (AMD EPYC).", "Together these used 2.0 vCPU-hours."]}}